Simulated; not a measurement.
{"formula": "RhPtAg", "space_group": "P4/nmm", "property": "orbital make-up of the electronic states", "method": {"name": "r²SCAN, with Löwdin's projections of the states", "program": "our DFT code", "known_error": "In our tests on 61 crystals, our DFT code and VASP agreed within 0.05 eV on a centre and 1 point on a share nine times in ten, but another choice of orbitals often changes a share by 10 to 60% of itself, and typically moves a centre by 0.1 eV, or by 0.3 for an early metal's d and 0.7 for a metal's p."}, "notes": ["Our DFT code projects the states on free atoms' orbitals, made orthogonal by Löwdin's method, and our own script averages over energy, so counts and shares are approximate.", "A shell's centre is the mean energy of the middle 80% of its filled states, over all its element's atoms, and its marks are the means around their 10% and 90% points. Its count includes its share of the bonds, so a formally empty shell has one too.", "Energies are from the Fermi level, and states are counted down to −12 eV. A shell may have gaps between its marks, so its centre is a mean and needn't be a level. Weight in a distant band can pull a mark far out, and the centre too.", "Densities of states are of both spins, and are converged to about 5%, except beside narrow peaks and in dips. Those at the Fermi level are averaged over about 0.1 eV, so beside a steep edge they take in its tail.", "The rest of the states lies in shells that aren't named, such as most elements' outer s, or in no orbital, as between the atoms. Most metals' empty p shells aren't projected on, so their neighbours' counts and shares take in part of that weight.", "These states are calculated without spin–orbit coupling, which would split Pt 5d."], "structure": {"origin_choice": 2, "cell": {"a": 2.754, "c": 12.114}, "sites": [["Rh", "2c", 0.25, 0.25, 0.0742], ["Pt", "2c", 0.25, 0.25, 0.767], ["Ag", "2c", 0.25, 0.25, 0.4098]], "relaxed_in": "r²SCAN", "starting_structure": "a calculated one from the Alexandria database"}, "values": {"filled_shells": {"Rh 4d": {"electrons_per_atom": 8.1, "centre_eV": -3.03, "lower_mark_eV": -5.5, "upper_mark_eV": -0.6}, "Pt 5d": {"electrons_per_atom": 9.0, "centre_eV": -3.2, "lower_mark_eV": -5.7, "upper_mark_eV": -0.9}, "Ag 4d": {"electrons_per_atom": 9.9, "centre_eV": -4.57, "lower_mark_eV": -6.1, "upper_mark_eV": -2.9}}, "states_at_the_fermi_level_per_eV_per_atom": 0.78, "mean_states_per_eV_per_atom_in_ranges_from_the_fermi_level": {"−1.5 to 0 eV": 1.01, "−0.3 to 0 eV": 0.83, "0 to 0.3 eV": 0.88, "0 to 1.5 eV": 0.6}, "shares_at_the_fermi_level_percent": {"Rh 4d": 60, "Pt 5d": 27, "Ag 4d": 2, "the rest": 11}, "states_at_the_fermi_level_per_eV_per_atom_of_its_element": {"Rh 4d": 1.41, "Pt 5d": 0.63, "Ag 4d": 0.052}}, "ground_state": {"method": "r²SCAN", "program": "our DFT code", "energy_above_hull_meV_per_atom": 33, "magnetic_order": "none"}, "notes_on_the_results": {"notes": ["Within 1.5 eV of the Fermi level the density of states, per eV and atom and averaged over about 0.1 eV, is highest (1.31) at the lower end of that range. Within 1.5 eV of the Fermi level it is lowest (0.26) at +1.25 eV."]}, "run_times": {"this_property": ["Our DFT code, r²SCAN single point with density of states (6 atoms, 507 k-points, 3,456-point k-mesh for the density of states): 47 s on 4 vCPUs (AMD EPYC)."]}}